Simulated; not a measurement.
{"formula": "La2Cl5", "space_group": "P2_1/m", "property": "lattice thermal conductivity", "of": {"temperature_K": 300}, "method": {"name": "the phonons' Boltzmann equation with three-phonon, four-phonon and isotope scattering but none by spins, and wave-like tunnelling between branches, on forces from r²SCAN+rVV10", "program": "The DFT code, phono3py 4.13 and FourPhonon 1.3, with our own scripts for the force constants", "known_error": "In our test of r²SCAN near 300 K on 44 crystals that are bonded in three dimensions, it lay typically 13% above single crystals' measured values and 50% above polycrystals', and one in ten was off by a factor of 2. None of those was a metal or a magnet, or held hydrogen."}, "notes": ["The conductivity is a mean over directions, for the perfect lattice as it is at 0 K, whether or not that survives to this temperature.", "The force constants were fitted to the forces in 50 randomly displaced supercells, with Born charges found by perturbation theory with PBEsol, on the crystal as relaxed in that.", "The forces are those of the antiferromagnetic state that was calculated, at 0 K. Heat that the spins carry is left out, and so is their scattering of phonons. That scattering would lower the lattice's part, above all where the spins are disordered. In our test at 300 K, MnF₂, MnO and MnTe, and NiO and Fe₂O₃ with a U, came out at 0.7 to 1.4 times their measured conductivities, but Cr₂O₃ at 3.4 times.", "The strongest bonds set the cubic forces' share, which says little of a loosely held atom.", "The carriers' medians are weighted by the heat that each mode carries, and that of the free path needn't be the product of the other two. These medians follow whichever modes still carry the heat, so more scattering can raise them.", "The carriers' speed along a direction is only its part that way, and the figures that name no direction are of the mean.", "Branches are counted from the lowest at each wavevector.", "The phonons' mesh has 675 wavevectors, and a listed mode's share of the heat is that of all its equivalent wavevectors together. The modes nearest Γ also stand for the longer waves that the mesh misses, so their shares, and those of the lowest frequencies, depend on the mesh.", "Tunnelling between branches is in the conductivity, and is left out of the shares of the heat and of the medians.", "An element's sites are numbered in the order in which the structure lists them.", "The heat capacity and the diffusivity too are the vibrations' alone.", "Wavevectors q are in the reciprocal axes of the conventional cell.", "The remaining notes are on the crystal's structure and ground state.", "r²SCAN+rVV10 can choose the wrong magnetic order, or give one to a crystal that really has none."], "caution": "The crystal's structure or ground state is in some doubt; see the notes after the results.", "values": {"conductivity_W_per_m_K": 2.6, "conductivity_by_axis_W_per_m_K": {"a": 1.8, "b": 3.7, "c": 2.2}, "principal_conductivities_W_per_m_K": [1.4, 2.5, 3.7], "isotopically_pure_conductivity_W_per_m_K": 2.6, "conductivity_in_100_nm_grains_W_per_m_K": 1.8, "conductivity_by_axis_within_one_100_nm_grain_W_per_m_K": {"a": 1.2, "b": 2.7, "c": 1.5}, "frequency_below_which_heat_is_carried_in_100_nm_grains_cm-1": {"50%": 51, "90%": 104}, "percent_of_heat_by_the_lowest_three_branches_in_100_nm_grains": 49, "lattice_thermal_diffusivity_mm2_per_s": 1.8, "isochoric_heat_capacity_MJ_per_m3_K": 1.42, "heat_carriers": {"median_free_path_nm": 29, "median_speed_km_per_s": 2.0, "median_lifetime_ps": 12, "percent_of_heat_capacity_that_carries_half_the_heat": 1.2}, "heat_carriers_along_the_best_direction": {"median_speed_km_per_s": 1.7, "median_lifetime_ps": 10, "percent_of_heat_capacity_that_carries_half_the_heat": 1.0}, "heat_carriers_along_the_worst_direction": {"median_speed_km_per_s": 1.2, "median_lifetime_ps": 16, "percent_of_heat_capacity_that_carries_half_the_heat": 0.45}, "frequency_below_which_heat_is_carried_cm-1": {"50%": 41, "90%": 88}, "percent_of_heat_by_frequency_cm-1": {"0 to 20": 18, "20 to 40": 31, "40 to 60": 23, "60 to 80": 14, "80 to 100": 6, "100 to 120": 3, "over 120": 4}, "percent_of_heat_by_branch": {"1": 18, "2": 19, "3": 23, "4": 8, "5": 9, "6": 5, "7 to 42": 17}, "modes_that_carry_the_most_heat": [{"branch": 3, "at": "q = (0, 1/15, 0)", "equivalent_wavevectors": 2, "frequency_cm-1": 22, "speed_km_per_s": 4.1, "lifetime_ps": 93, "percent_of_heat": 4.0}, {"branch": 3, "at": "q = (0, 0, 1/5)", "equivalent_wavevectors": 2, "frequency_cm-1": 19, "speed_km_per_s": 3.9, "lifetime_ps": 62, "percent_of_heat": 2.4}, {"branch": 3, "at": "q = (0, 1/15, 1/5)", "equivalent_wavevectors": 4, "frequency_cm-1": 30, "speed_km_per_s": 4.0, "lifetime_ps": 34, "percent_of_heat": 2.3}, {"branch": 3, "at": "q = (1/9, 1/15, 0)", "equivalent_wavevectors": 4, "frequency_cm-1": 29, "speed_km_per_s": 3.9, "lifetime_ps": 30, "percent_of_heat": 1.9}, {"branch": 2, "at": "q = (1/9, 0, 0)", "equivalent_wavevectors": 2, "frequency_cm-1": 11, "speed_km_per_s": 2.5, "lifetime_ps": 98, "percent_of_heat": 1.4}, {"branch": 3, "at": "q = (1/9, 1/15, −1/5)", "equivalent_wavevectors": 4, "frequency_cm-1": 37, "speed_km_per_s": 3.9, "lifetime_ps": 22, "percent_of_heat": 1.3}, {"branch": 1, "at": "q = (0, 0, 1/5)", "equivalent_wavevectors": 2, "frequency_cm-1": 10, "speed_km_per_s": 2.3, "lifetime_ps": 89, "percent_of_heat": 1.2}, {"branch": 3, "at": "q = (1/9, 0, 0)", "equivalent_wavevectors": 2, "frequency_cm-1": 18, "speed_km_per_s": 3.4, "lifetime_ps": 44, "percent_of_heat": 1.2}], "heat_capacity_weighted_anharmonic_linewidth_percent_of_frequency": 1.8, "cubic_forces_at_classical_thermal_displacements_percent_of_harmonic": 20, "four_phonon_percent_of_heat_carrying_phonons_scattering": 7, "tunnelling_percent_of_conductivity": 6}, "structure": {"cell": {"a": 7.339, "b": 4.164, "c": 12.683, "beta": 92.62}, "sites": [["La", "2e", 0.0651, 0.25, 0.3369], ["La", "2e", 0.569, 0.25, 0.8393], ["Cl", "2e", 0.1486, 0.25, 0.5684], ["Cl", "2e", 0.3126, 0.25, 0.0128], ["Cl", "2e", 0.6795, 0.25, 0.2318], ["Cl", "2e", 0.6576, 0.25, 0.6191], ["Cl", "2e", 0.9572, 0.25, 0.8243]], "relaxed_in": "r²SCAN+rVV10", "starting_structure": "a calculated one, made by putting other elements into a structure from the Materials Project or the Crystallography Open Database and relaxing it with the learned potential PET-OMat"}, "ground_state": {"method": "r²SCAN+rVV10", "program": "dft", "energy_above_hull_meV_per_atom": 9, "magnetic_order": "antiferromagnetic", "kind_of_order_is_decided_in_this_method": false}, "notes_on_the_results": {"notes": ["The direction of the lowest principal value lies 33° from the normal to b and c.", "The conductivity would be 7% higher without four-phonon scattering, and 1% lower in the relaxation-time approximation.", "Our own correction for the longest sound waves, which phono3py's mesh samples poorly, gives 11% of the conductivity.", "The grains' walls are taken to scatter every phonon. The conductivity in grains includes 0.15 W/(m K) of tunnelling, which was calculated again with the walls' scattering added to the modes' widths. The values by axis within one grain include tunnelling.", "Tunnelling isn't calculated again for the mean values without four-phonon scattering and with one isotope of each element, but is held at 0.15 W/(m K).", "By the fitted force constants, the lowest optical mode at Γ is 38 cm⁻¹, moving the atoms mostly along a, with 67% of its kinetic energy on La (36% on La1 and 31% on La2) and 33% on Cl (11% on Cl3); and the lowest mode of the waves that double the cell, at q = (0, 0, 1/2), is 22 cm⁻¹, moving the atoms mostly along a, with 63% of its kinetic energy on La (38% on La2 and 26% on La1) and 37% on Cl. Under 40 cm⁻¹ the fit can be off by tens of cm⁻¹, and can hide a weak instability. A mode can be low because its atoms are heavy, so these shares needn't show which atom is held most loosely.", "A separate calculation of its harmonic spectrum, by frozen waves, found no imaginary mode at its own wavevectors.", "The remaining notes are on the crystal's structure and ground state.", "The magnetic order is undecided, since the lowest states are too close to rank with confidence.", "The gap depends on the order: in r²SCAN+rVV10 and on the same k-points, another state, with a net moment of 1.0 μB per formula unit, has a gap that is 0.20 eV narrower.", "Where a spin is spread over several atoms, as here, the gap in r²SCAN+rVV10 was typically about half of HSE06's in our tests."]}, "run_times": {"this_property": ["Drawing of randomly displaced supercells: 2 s on 4 vCPUs (AMD EPYC).", "r²SCAN+rVV10 single point, 54 runs (spin-polarised): from 32 s (84 atoms, 4 k-points) to 6.5 min (140 atoms, 4 k-points) on 16 vCPUs, summing to 96 min.", "PBEsol single point (28 atoms, 18 k-points, spin-polarised): 37 s on 4 vCPUs (Intel Xeon).", "PBEsol single point, 2 runs (28 atoms, spin-polarised): 21 s (56 k-points) and 24 s (96 k-points) on 16 vCPUs.", "PBEsol relaxation (28 atoms, 32 k-points, spin-polarised, 6 steps): 60 s on 16 vCPUs (Intel Xeon).", "PBEsol single point with band energies, 2 runs (28 atoms, 56 k-points, spin-polarised): 22 s (bands at 20 k-points) and 50 s (bands at 86 k-points) on 16 vCPUs (AMD EPYC).", "PBEsol DFPT permittivity and Born charges with their ground state (28 atoms, 56 k-points, 224-point k-mesh for the field's response in a reduced basis, spin-polarised): 16 min on 32 vCPUs (Intel Xeon).", "phono3py and FourPhonon, phonon Boltzmann transport with three-phonon scattering and randomly sampled four-phonon processes, after a fit of force constants to given forces (14 atoms, 675 three-phonon q-points): 5.6 min on 16 vCPUs (Intel Xeon).", "Together these used 37 vCPU-hours."]}}